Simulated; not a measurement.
{"formula": "CH4NaO7P2Sm", "space_group": "P2_1/c", "property": "orbital make-up of the electronic states", "method": {"name": "r²SCAN+rVV10, with Löwdin's projections of the states", "program": "our DFT code", "known_error": "In our tests on 61 crystals, our DFT code and VASP agreed within 0.05 eV on a centre and 1 point on a share nine times in ten, but another choice of orbitals often changes a share by 10 to 60% of itself, and typically moves a centre by 0.1 eV, or by 0.3 for an early metal's d and 0.7 for a metal's p."}, "notes": ["Our DFT code projects the states on free atoms' orbitals, made orthogonal by Löwdin's method, and our own script averages over energy, so counts and shares are approximate.", "A shell's centre is the mean energy of the middle 80% of its filled states, over all its element's atoms, and its marks are the means around their 10% and 90% points. Its count includes its share of the bonds, so a formally empty shell has one too.", "What a shell has below the lowest energy that is counted, as in the 2s bands of N, O and F, is left out, so its count can be short.", "Energies are from the valence-band top, and states are counted down to −12 eV. A shell may have gaps between its marks, so its centre is a mean and needn't be a level. Weight in a distant band can pull a mark far out, and the centre too.", "The shares of the highest filled and the lowest empty state are means over any states that are degenerate with them. Those within 0.3 eV can differ, since a flatter band nearby can outweigh that state.", "The d shell of Sm is wide enough to take in part of the neighbours' states, so its weight in the filled states can be too high.", "The remaining notes are on the crystal's structure and ground state.", "Sm is calculated as trivalent, with its 4f electrons held in the core, so their moment and levels are left out. Its PAW file is pslibrary's, regenerated with an added f projector that was set by agreement with VASP.", "Sm's empty 4f level may really lie below the conduction band, and narrow the gap.", "The gap in r²SCAN+rVV10 is usually too narrow, unless a real 4f level lies inside it."], "caution": "Some of these results are doubtful; see the notes after them.", "structure": {"cell": {"a": 6.662, "b": 14.883, "c": 6.66, "beta": 90.45}, "sites": [["Na", "4e", 0.1905, 0.0307, 0.135], ["Sm", "4e", 0.3258, 0.5969, 0.1052], ["H", "4e", -0.0032, 0.1955, 0.2498], ["H", "4e", 0.1443, 0.7095, 0.4353], ["H", "4e", 0.1843, 0.2074, 0.8935], ["H", "4e", 0.317, 0.2462, 0.6813], ["C", "4e", 0.291, 0.1879, 0.7772], ["P", "4e", 0.175, 0.0998, 0.6326], ["P", "4e", 0.4702, 0.6598, 0.6066], ["O", "4e", 0.0083, 0.6391, 0.9702], ["O", "4e", 0.0707, 0.6637, 0.3579], ["O", "4e", 0.1319, 0.0208, 0.7744], ["O", "4e", 0.3253, 0.0631, 0.4759], ["O", "4e", 0.3587, 0.598, 0.749], ["O", "4e", 0.3621, 0.7494, 0.5711], ["O", "4e", 0.4873, 0.113, 0.0937]], "relaxed_in": "r²SCAN+rVV10", "starting_structure": "a measured one from the Crystallography Open Database"}, "values": {"filled_shells": {"Sm 5d": {"electrons_per_atom": 1.2, "centre_eV": -3.28, "lower_mark_eV": -6.2, "upper_mark_eV": -1.0}, "H 1s": {"electrons_per_atom": 0.5, "centre_eV": -5.53, "lower_mark_eV": -7.7, "upper_mark_eV": -2.5}, "C 2p": {"electrons_per_atom": 3.6, "centre_eV": -4.01, "lower_mark_eV": -6.9, "upper_mark_eV": -0.8}, "P 3p": {"electrons_per_atom": 1.2, "centre_eV": -4.72, "lower_mark_eV": -5.9, "upper_mark_eV": -2.8}, "O 2p": {"electrons_per_atom": 5.0, "centre_eV": -2.56, "lower_mark_eV": -6.0, "upper_mark_eV": -0.6}}, "shares_within_0.3_eV_of_the_valence_band_top_percent": {"O 2p": 97, "Sm 5d": 1, "C 2p": 1, "the rest": 1}, "shares_within_0.3_eV_of_the_conduction_band_bottom_percent": {"Sm 5d": 39, "H 1s": 13, "O 2p": 5, "P 3p": 2, "C 2p": 1, "the rest": 40}, "shares_of_the_highest_filled_state_percent": {"O 2p": 98, "Sm 5d": 1, "the rest": 1}, "shares_of_the_lowest_empty_state_percent": {"H 1s": 18, "Sm 5d": 10, "O 2p": 2, "P 3p": 1, "C 2p": 1, "the rest": 69}}, "ground_state": {"method": "r²SCAN+rVV10", "program": "our DFT code", "energy_above_hull_meV_per_atom": 59, "magnetic_order_without_4f_moments": "none"}, "notes_on_the_results": {"notes": ["The rest of the states lies in shells that aren't named, such as most elements' outer s, or in no orbital, as between the atoms. At the conduction-band bottom it is so large that the named shells are a poor description. Most metals' empty p shells aren't projected on, so their neighbours' counts and shares take in part of that weight."]}, "run_times": {"this_property": ["Our DFT code, r²SCAN+rVV10 single point with density of states (64 atoms, 48 k-points, 324-point k-mesh for the density of states): 3.5 min on 16 vCPUs (AMD EPYC)."]}}